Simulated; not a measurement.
{"formula": "Y2Sc3Ni2", "space_group": "C2/m", "property": "electric field gradients and quadrupole couplings", "method": {"name": "r²SCAN", "program": "our DFT code", "known_error": "In our tests on 74 crystals, none a known magnet or with a U, 83 quadrupole couplings lay typically 10% from the measured ones, but small ones can be far off, and in four salts with nearly degenerate d orbitals Fe's Mössbauer splittings were mostly 1.6 to 3 times too large."}, "notes": ["The gradients are for atoms at rest. Vzz is the tensor's principal value of largest size. A coupling is the size of eQVzz/h, for the isotope's tabulated quadrupole moment Q (Stone, IAEA, INDC(NDS)-0833, 2021). A site's number counts its element's sites in the structure's order.", "The gradient at Ni is less sure than the known error says. In our repeats of gradients over 0.3 × 10²¹ V/m² that passed our other checks, our DFT code's and VASP's sizes differed by over a quarter at 17 of 48 sites of Ni and 12 of 44 of Ir, against 4% of all others.", "The remaining notes are on the crystal's structure and ground state.", "r²SCAN can give a metal moments that are too large, or that the real one lacks, and can choose the wrong order."], "caution": "Some of these results are doubtful; see the notes after them.", "structure": {"cell": {"a": 11.649, "b": 3.455, "c": 8.559, "beta": 115.63}, "sites": [["Y", "4i", 0.3399, 0, 0.1997], ["Sc", "2a", 0, 0, 0], ["Sc", "4i", 0.1202, 0, 0.4296], ["Ni", "4i", 0.3364, 0, 0.7621]], "relaxed_in": "r²SCAN", "starting_structure": "a calculated one from the Alexandria database"}, "values": {"sites": {"Y": {"Vzz_1e21_V_per_m2": -5.36, "asymmetry": 0.08}, "Sc1": {"Vzz_1e21_V_per_m2": -2.43, "asymmetry": 0.88, "Vzz_axis": "at 40° to its shortest bond (to Ni)", "isotope": "45Sc", "quadrupole_coupling_size_MHz": 12.9, "highest_NQR_line_MHz": 2.53}, "Sc2": {"Vzz_1e21_V_per_m2": -1.13, "asymmetry": 0.51, "isotope": "45Sc", "quadrupole_coupling_size_MHz": 6.02, "highest_NQR_line_MHz": 1.26}, "Ni": {"Vzz_1e21_V_per_m2": 4.86, "asymmetry": 0.8, "isotope": "61Ni", "quadrupole_coupling_size_MHz": 19.0, "highest_NQR_line_MHz": 10.5}}}, "ground_state": {"method": "r²SCAN", "program": "our DFT code", "energy_above_hull_meV_per_atom": 39, "magnetic_order": "antiferromagnetic", "kind_of_order_is_decided_in_this_method": false}, "notes_on_the_results": {"notes": ["At Y and Ni, a coarser mesh of k-points may change the gradient by up to a quarter, or by 0.04 × 10²¹ V/m² where it is small.", "The gradients are those of the magnetic state, whose order, uneven filling of the orbitals or slight distortion can give a site a gradient or an asymmetry that the structure's symmetry forbids. Where it makes a site's atoms differ, the largest is given. Vzz runs from −1.13 to −0.90 at Sc2, from −5.36 to −3.90 at Y and from +4.06 to +4.86 at Ni. An NQR line leaves out the hyperfine field of that order, which would split it.", "Where the asymmetry is near 1, Vzz's sign and axis say little.", "The remaining notes are on the crystal's structure and ground state.", "The magnetic order is undecided, since the lowest states are too close to rank with confidence.", "In its magnetic order, a distortion shifts atoms by up to 0.05 Å, which is averaged out in the structure that is given."]}, "run_times": {"this_property": ["Our DFT code, r²SCAN single point with electric field gradients, 2 runs (28 atoms, spin-polarised): 3.3 min (84 k-points) and 3.8 min (160 k-points) on 16 vCPUs (AMD EPYC)."]}}